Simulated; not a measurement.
{"formula": "V3Zn", "space_group": "Cmmm", "property": "orbital make-up of the electronic states", "method": {"name": "r²SCAN, with Löwdin's projections of the states", "program": "our DFT code", "known_error": "In our tests on 61 crystals, our DFT code and VASP agreed within 0.05 eV on a centre and 1 point on a share nine times in ten, but another choice of orbitals often changes a share by 10 to 60% of itself, and typically moves a centre by 0.1 eV, or by 0.3 for an early metal's d and 0.7 for a metal's p."}, "notes": ["Our DFT code projects the states on free atoms' orbitals, made orthogonal by Löwdin's method, and our own script averages over energy, so counts and shares are approximate.", "A shell's centre is the mean energy of the middle 80% of its filled states, over all its element's atoms, and its marks are the means around their 10% and 90% points. Its count includes its share of the bonds, so a formally empty shell has one too.", "In our tests against measurement (in arXiv:1505.05245 and arXiv:2007.11150), r²SCAN put the d states of Zn and Cd 1.6 to 3.2 eV too high.", "Energies are from the Fermi level, and states are counted down to −17 eV. A shell may have gaps between its marks, so its centre is a mean and needn't be a level. Weight in a distant band can pull a mark far out, and the centre too.", "Densities of states are of both spins, and are converged to about 5%, except beside narrow peaks and in dips. Those at the Fermi level are averaged over about 0.1 eV, so beside a steep edge they take in its tail.", "The rest of the states lies in shells that aren't named, such as most elements' outer s, or in no orbital, as between the atoms. Most metals' empty p shells aren't projected on, so their neighbours' counts and shares take in part of that weight."], "caution": "The crystal's structure or ground state is in some doubt; see the notes after the results.", "structure": {"cell": {"a": 3.118, "b": 3.973, "c": 8.647}, "sites": [["V", "2a", 0, 0, 0], ["V", "4l", 0, 0.5, 0.2466], ["Zn", "2d", 0, 0, 0.5]], "relaxed_in": "r²SCAN", "starting_structure": "a calculated one from the Alexandria database"}, "values": {"filled_shells": {"V 3d": {"electrons_per_atom": 4.0, "centre_eV": -1.44, "lower_mark_eV": -3.0, "upper_mark_eV": -0.3}, "Zn 3d": {"electrons_per_atom": 9.9, "centre_eV": -7.55, "lower_mark_eV": -8.1, "upper_mark_eV": -7.1}}, "states_at_the_fermi_level_per_eV_per_atom": 0.89, "mean_states_per_eV_per_atom_in_ranges_from_the_fermi_level": {"−1.5 to 0 eV": 1.32, "−0.3 to 0 eV": 1.05, "0 to 0.3 eV": 0.89, "0 to 1.5 eV": 0.68}, "shares_at_the_fermi_level_percent": {"V 3d": 78, "the rest": 21}, "states_at_the_fermi_level_per_eV_per_atom_of_its_element": {"V 3d": 0.93, "Zn 3d": 0.017}}, "ground_state": {"method": "r²SCAN", "program": "our DFT code", "energy_above_hull_meV_per_atom": 8, "magnetic_order": "antiferromagnetic", "kind_of_order_is_decided_in_this_method": false}, "notes_on_the_results": {"notes": ["Within 1.5 eV of the Fermi level the density of states, per eV and atom and averaged over about 0.1 eV, is highest (1.56) at −1.05 eV. It stays above half of that from −2.88 to +0.47 eV, which reaches beyond those 1.5 eV. Within 1.5 eV of the Fermi level it is lowest (0.43) at +0.95 eV.", "The remaining notes are on the crystal's structure and ground state.", "The magnetic order is undecided, since the lowest states are too close to rank with confidence. DFT often gives a metal weak moments that the real one lacks, so this one's may not be real."]}, "run_times": {"this_property": ["Our DFT code, r²SCAN single point with density of states (8 atoms, 12×12×12 k-mesh, 21×21×21 k-mesh for the density of states, spin-polarised): 52 s on 16 vCPUs (AMD EPYC)."]}}